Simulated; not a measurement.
{"what": "The least recoil energy that knocks Hf off a surface, as in sputtering and in the ion step of plasma atomic layer etching", "surface": "amorphous HfO₂ with 6.7 OH per nm², then modified (OH replaced by Br: 4 in the cell, or 3.3 per nm²)", "kick": "It's given to the Hf atom, along the outward normal.", "series": "Other records change the material, its ending, the modifier, its coverage, the kicked atoms or the angle.", "method": "Born–Oppenheimer molecular dynamics in plane-wave PAW DFT, with r²SCAN in VASP, a cutoff of 400 eV and no dipole correction. It has Γ alone, Gaussian smearing of 0.08 eV, whose free energy it follows, and the PAW files Br, H, Hf_pv and O.", "search": "The kicked atoms are given one common velocity, and the rest start still, at 0 K. Velocity Verlet moves them on VASP's forces, with no thermostat and a time step that keeps each move under about 0.1 Å. As bonds stretch, the electrons are solved again from spin-polarised starts, and a lower state is taken. A trial near the threshold then goes back to about where that state became the lower. The energy that it still gains is added to the outward motion of the kicked atoms and their ligands. A trial ends once the leading atom has turned back, or has come clear, with whatever it carries, by 2.5 Å more than the covalent radii's sum and at least 4 Å, or by 0.8 Å less once it's over the whole slab and pulled by under 0.2 eV/Å. One that does neither in 1.6 ps or 700 steps, or that nears the slab's next image, counts as not leaving. One that is clear counts as leaving if it has energy to spare. That is its kinetic energy along the normal, less the binding that remains and the numerical drift of the total energy, of which a hot molecule, or one with atoms that weren't kicked, is charged only its rise's share. The binding comes from the slab and the fragment calculated apart, each neutral and as it stands. Kicks are tried until one that takes it off and one that doesn't lie within 6%. That assumes that a stronger kick never does less, which can fail where the atom runs into others or can take them with it. Where that seemed likely, a weaker kick was tried too.", "limits": "This is one site and one direction, and counts only the first flight. What leaves is taken to be neutral, and the electrons stay in their lowest state that was found. Their total spin is free to change, which a real flight may be too quick for, and would then cost more. There are no vibrations, which would spread the threshold, and no spin–orbit coupling, which would lower it for a heavy open-shell atom. It isn't the ion energy at which sputtering begins, since an ion passes on only part of its energy, and that has to be turned outwards.", "check_against_measurements": "Three thresholds in r²SCAN were checked against electron-beam damage. A threshold's largest part is the energy to free an atom, which was checked by 24 elements' cohesive energies, without zero-point or spin–orbit terms. In r²SCAN those are a mean of 0.36 eV (6%) off, and the differences between elements 0.51 eV (25%), of which 94% have the right sign. The three thresholds meet the marks that were set beforehand, and those differences miss theirs, of 20%. Neither check has a surface of this sort, so it's unchecked.", "slab": "Hf₂₈Br₄H₁₀O₅₉, over 119 Å². The slab was cut from a glass that the learned potential PET-MAD-S 1.6 quenched from the melt, and that r²SCAN+rVV10 relaxed to zero stress. Its lower part is held, and carries three split water molecules. That potential placed the water, and annealed the slab, and r²SCAN+rVV10 then chose among several forms. Of the surface before its modification: This is one patch of 1.2 nm² of one glass, whose sites differ from each other and from other patches'. The modified layer is the lowest, in r²SCAN+rVV10 in our DFT code, of those that learned potentials proposed after 5,157 trial structures. A plasma leaves a layer that is less ordered, and often thicker. Its lattice is r²SCAN+rVV10's, from our DFT code. Its free atoms were relaxed in r²SCAN in VASP, to a largest force of 0.03 eV/Å.", "threshold_in_r²SCAN": {"eV": 21.4, "between_eV": [21.26, 22.43], "found": "where the spare energy vanishes, by interpolation", "the_Hf_leaves_just_above_it_as": "HfBrO(OH)"}, "the_kicked_atoms": {"about": "In r²SCAN, before the kick. Bonds are judged by distance, up to 1.25 times the covalent radii's sum, but none is counted between a compound's cations, and only one for an H on a non-metal. Bader's charges scatter by about 0.1 e between like atoms.", "kicked_mass_Da": 178.5, "depth_of_the_Hf_under_the_highest_atom_Å": 3.55, "bonds_to_the_rest_Å": {"Hf–O": [1.94, 1.99, 2.08, 2.13, 2.37], "Hf–Br": [2.81, 3.1]}, "in_the_way": "Going straight, a kicked Hf would pass 2.42 Å from Br 95. They're 2.80 Å apart at rest, and their covalent radii sum to 2.95. So it probably has to squeeze past, and the threshold may not be a measure of its bonds alone.", "Bader_charges_e": {"the_kicked_Hf": 2.56, "mean_of_the_atoms_that_hold_it": {"Br": -0.66, "O": -1.31}}, "the_slab's_gap_on_these_k_points_eV": 3.97}, "frozen_removal_energy": {"about": "The energy to take the kicked atoms far away with every atom frozen, theirs and the slab's, as single points on the r²SCAN structure. The slab and the free atoms are each neutral, and each the lowest that a few starting spins led to. The other methods start from r²SCAN's electronic states, and only rVV10 has long-range dispersion. Nothing relaxes, so it's more than a desorption energy.", "eV": {"r²SCAN": 23.61, "r²SCAN+rVV10": 23.93, "PBEsol": 23.39, "RPBE": 21.04, "HSE06": 23.89}, "the_methods": "agree that it costs energy", "spread_eV": 2.88, "spread_%_of_r²SCAN's": 12.2, "moments_in_r²SCAN_μB": {"free Hf": 2, "the slab that is left": 4.0}}, "trials_in_r²SCAN": [{"kick_eV": 21.26, "outcome": "HfBrO(OH) comes clear, but would fall back", "after_fs": 541, "steps_calculated": 649, "highest_rise_Å": 6.96, "binding_that_remains_eV": 0.08, "spare_eV": -0.11, "drift_of_the_total_energy_%_of_the_kick": 11.2}, {"kick_eV": 22.43, "outcome": "HfBrO(OH) leaves", "after_fs": 320, "steps_calculated": 361, "highest_rise_Å": 6.33, "binding_that_remains_eV": 0.28, "spare_eV": 0.73, "drift_of_the_total_energy_%_of_the_kick": 6.2}, {"kick_eV": 23.66, "outcome": "HfBrO(OH) leaves", "after_fs": 286, "steps_calculated": 330, "highest_rise_Å": 6.34, "binding_that_remains_eV": 0.33, "spare_eV": 1.47, "drift_of_the_total_energy_%_of_the_kick": 5.2}, {"kick_eV": 26.68, "outcome": "HfBrO(OH) leaves", "after_fs": 257, "steps_calculated": 304, "highest_rise_Å": 6.97, "kinetic_energy_along_the_normal_eV": 4.02, "binding_that_remains_eV": 0.15, "spare_eV": 3.62, "drift_of_the_total_energy_%_of_the_kick": 3.8}, {"kick_eV": 33.35, "outcome": "HfBrO(OH) leaves", "after_fs": 223, "steps_calculated": 264, "highest_rise_Å": 8.03, "kinetic_energy_along_the_normal_eV": 9.12, "binding_that_remains_eV": 0.09, "spare_eV": 8.74, "gained_by_changes_of_spin_state_eV": 0.04, "drift_of_the_total_energy_%_of_the_kick": 2.6}], "the_slowest_flight_that_left": {"about": "In r²SCAN, after the kick of 22.43 eV. The rise, the kinetic energy and the pull are along the normal, for the centre of mass of the kicked atoms with any ligands that hung on them, less any that have broken away. Their moment is that within the PAW spheres, which hold only part of it.", "columns": ["fs", "rise_Å", "kinetic_energy_eV", "the_cell's_potential_energy_eV", "pull_back_eV_per_Å", "moment_μB"], "rows": [[11.8, 0.57, 19.73, 2.48, 7.78, 0.0], [22.3, 1.03, 15.92, 5.47, 8.05, 0.0], [35.8, 1.55, 12.39, 8.13, 5.17, 0.0], [49.3, 2.03, 10.52, 9.34, 3.08, 0.0], [64.64, 2.53, 9.37, 8.92, 1.27, 0.0], [80.17, 3.01, 8.62, 10.35, 4.25, 0.0], [98.22, 3.51, 5.06, 13.29, 8.48, 0.0], [122.08, 4.0, 3.64, 12.35, 3.85, 0.0], [154.51, 4.5, 1.91, 14.37, -5.16, 0.0], [201.05, 5.0, 0.64, 14.25, -1.71, 0.0], [253.46, 5.5, 0.96, 14.79, -2.58, 0.0], [296.09, 6.01, 1.86, 15.01, -2.42, 0.0]], "hardest_pull_eV_per_Å": 8.88, "at_a_rise_of_Å": 3.4, "as_HfBrO(OH)_comes_clear": {"angle_from_the_normal_deg": 16, "kinetic_energy_of_its_sideways_motion_eV": 0.1, "kinetic_energy_of_its_rotation_and_vibration_eV": 2.62, "kinetic_energy_of_the_slab_eV": 5.44, "largest_move_of_an_atom_of_the_slab_Å": 2.28}}, "least_energy_of_a_particle_that_could_give_the_kick": {"about": "By the kinematics of one elastic head-on collision, from the r²SCAN threshold. They hold only for one direct hit from behind the atom, as by an electron that has crossed a thin foil, and aren't thresholds for a plasma's ions.", "an_ion_eV": {"He": 249.0, "Ne": 58.6, "Ar": 35.8, "Kr": 24.6, "Xe": 21.9}, "an_electron_keV": 918.0}, "tests_of_the_method": {"The frozen removal energy in r²SCAN on a shifted 2×2 mesh": {"eV": 23.62, "difference_eV": 0.01, "difference_%": 0.1}}, "structure": {"about": "In Å, with atoms counted from 0.", "cell": [[11.045, 0.0, 0.0], [-0.301, 10.819, 0.0], [0.0, 0.0, 27.5]], "symbols": ["O", "O", "O", "Hf", "Hf", "O", "O", "O", "Hf", "O", "Hf", "Hf", "O", "O", "O", "O", "O", "Hf", "O", "Hf", "Hf", "O", "O", "O", "O", "O", "O", "Hf", "O", "O", "Hf", "O", "Hf", "Hf", "O", "Hf", "O", "O", "O", "Hf", "O", "H", "H", "O", "H", "H", "O", "H", "H", "O", "Hf", "O", "O", "O", "O", "O", "Hf", "Hf", "O", "O", "Hf", "O", "O", "Hf", "O", "O", "O", "O", "Hf", "O", "Hf", "O", "Hf", "O", "O", "O", "O", "Hf", "O", "Hf", "O", "Hf", "Hf", "O", "O", "O", "Hf", "O", "O", "O", "Hf", "O", "O", "Br", "H", "Br", "H", "H", "Br", "Br", "H"], "positions": [[4.261, 1.958, 4.916], [9.528, 8.735, 4.066], [10.165, 4.413, 4.75], [1.026, 4.792, 4.981], [-0.088, 9.996, 4.558], [4.146, 7.474, 2.655], [6.901, 8.256, 4.61], [1.971, 3.436, 3.627], [3.057, 7.979, 4.209], [5.046, 4.194, 6.951], [2.333, 1.742, 4.914], [5.618, 2.347, 6.356], [9.872, 0.572, 5.287], [7.57, 2.533, 5.751], [1.544, 9.102, 3.87], [0.983, 5.385, 6.872], [2.018, 6.307, 4.3], [8.725, 8.243, 5.782], [9.403, 6.454, 6.39], [8.717, 4.309, 6.109], [5.617, 9.168, 6.042], [10.53, 9.066, 6.431], [4.279, 2.08, 8.061], [5.564, 0.263, 6.567], [1.72, 0.124, 5.932], [3.958, 7.954, 6.117], [6.887, 7.56, 6.973], [8.797, 1.012, 6.78], [7.66, 9.826, 6.836], [9.74, 2.813, 7.216], [-0.152, 6.857, 7.828], [7.726, 4.499, 7.956], [0.732, 10.249, 7.7], [0.517, 3.438, 7.92], [1.548, 3.061, 6.13], [6.206, 5.764, 7.69], [1.466, 8.172, 7.661], [6.846, 1.814, 8.203], [5.192, 9.052, 8.168], [3.387, 7.977, 8.179], [6.962, 5.309, 5.578], [6.879, 6.044, 4.958], [6.892, 8.544, 3.691], [1.034, 0.885, 3.479], [0.503, 1.544, 3.021], [2.618, 3.776, 3.006], [4.565, 9.685, 4.312], [4.377, 10.627, 4.22], [3.936, 6.808, 2.0], [4.172, 6.154, 8.341], [4.037, 3.972, 8.823], [9.363, 8.092, 8.77], [9.969, 0.175, 8.257], [10.3, 5.084, 8.641], [5.811, 4.351, 9.598], [2.815, 10.222, 8.567], [5.182, 0.34, 8.655], [7.335, 8.7, 8.737], [0.982, 1.47, 8.319], [3.822, 2.822, 10.606], [7.429, 3.179, 9.572], [-0.033, 3.14, 10.078], [0.393, 6.923, 9.957], [4.45, 5.192, 12.935], [6.744, 6.862, 9.403], [0.451, 9.846, 9.722], [4.452, 0.218, 10.607], [6.678, 10.441, 9.539], [10.777, 1.059, 9.985], [8.305, 4.693, 10.796], [10.313, 5.108, 10.622], [8.842, 1.749, 10.232], [2.309, 10.162, 10.62], [2.064, 4.06, 9.184], [6.503, 1.882, 11.002], [7.879, 8.633, 10.862], [2.973, 8.164, 10.222], [10.047, 8.543, 10.669], [6.078, 6.182, 12.515], [7.466, 6.542, 11.215], [5.626, 3.448, 12.944], [7.911, 0.233, 11.145], [4.755, 1.78, 11.948], [1.662, 1.163, 10.914], [9.566, 10.462, 11.271], [0.954, 5.056, 11.703], [1.855, 3.232, 11.143], [9.478, 6.791, 11.612], [3.489, 5.373, 11.191], [0.917, 8.597, 11.952], [2.054, 6.746, 11.338], [2.998, 6.833, 13.16], [3.133, 3.209, 12.923], [4.211, 5.198, 15.502], [2.698, 3.002, 13.767], [2.954, 10.695, 13.36], [2.885, 7.233, 14.03], [0.892, 8.918, 12.866], [10.904, 2.543, 13.063], [6.828, 0.083, 13.501], [6.588, 3.528, 12.91]], "held_atoms": [0, 1, 2, 3, 4, 5, 6, 7, 8, 9, 10, 11, 12, 13, 14, 15, 16, 17, 18, 19, 20, 21, 22, 23, 24, 25, 26, 27, 28, 29, 30, 31, 32, 33, 34, 35, 36, 37, 38, 39, 40, 41, 42, 43, 44, 45, 46, 47, 48], "kicked_atoms": [82], "direction_of_the_kick": [0, 0, 1], "moves_of_over_0.2_Å_by_the_end_of_the_trial_at_22.43_eV": {"O 54": [-0.42, -0.47, 0.33], "O 59": [-0.37, 0.44, 1.66], "Hf 60": [-0.21, -0.05, 0.23], "O 61": [-0.09, -0.04, 0.23], "Hf 63": [-0.01, -0.25, -0.58], "O 66": [-0.2, 0.26, 0.0], "O 67": [-0.04, -0.09, 0.22], "O 69": [0.06, -0.12, -0.19], "O 71": [-0.15, -0.22, 0.22], "O 73": [0.02, -0.34, 0.17], "O 74": [0.03, -0.01, 0.39], "O 75": [-0.13, -0.1, 0.11], "O 78": [0.16, -0.52, 0.0], "Hf 79": [0.08, -0.21, 0.05], "O 80": [-1.17, 0.41, 6.82], "Hf 81": [-0.02, -0.24, 0.36], "Hf 82": [-0.23, 1.07, 6.33], "O 83": [-0.17, 0.02, 0.14], "Hf 86": [-0.09, -0.05, 0.34], "O 88": [-0.02, 0.24, -0.4], "O 89": [-0.63, -0.62, 0.21], "O 91": [0.35, -0.4, -0.07], "O 92": [3.58, -0.37, 5.06], "Br 93": [0.58, 0.08, 1.56], "H 94": [3.84, 0.78, 4.4], "Br 95": [-0.4, -1.52, 0.14], "H 96": [0.42, -0.24, -0.15], "H 97": [-0.44, -0.42, 0.1], "Br 98": [0.33, 0.35, 0.61], "Br 99": [0.66, 0.26, 0.98], "H 100": [-1.07, -1.43, -1.41]}}, "run_times": ["r²SCAN relaxation in VASP (101 atoms): 466 s on 32 vCPUs (AMD EPYC).", "single point in VASP (r²SCAN), 9 runs (96 to 101 atoms): 255 to 1,310 s each on 32 vCPUs (AMD EPYC, Intel Xeon).", "single points of a free atom or molecule in VASP, in several spin states (r²SCAN), 6 runs (1 to 5 atoms): 134 to 712 s each on 16 vCPUs (AMD EPYC, Intel Xeon).", "a leg of a r²SCAN trajectory in VASP, 21 runs (101 atoms): 703 to 4,717 s each on 32 vCPUs (AMD EPYC, Intel Xeon).", "single points in VASP (r²SCAN, r²SCAN+rVV10, PBEsol, RPBE), 2 runs (100 to 101 atoms): 166 to 1,042 s each on 32 vCPUs (AMD EPYC).", "single points of a free atom or molecule in VASP, in several spin states (r²SCAN, r²SCAN+rVV10, PBEsol, RPBE) (1 atoms): 642 s on 16 vCPUs (AMD EPYC).", "r²SCAN single point in VASP, with Bader's charges by critic2 (101 atoms): 121 s on 32 vCPUs (AMD EPYC).", "single points in VASP (r²SCAN, HSE06), 2 runs (100 to 101 atoms): 905 to 6,366 s each on 32 vCPUs (AMD EPYC, Intel Xeon).", "single points of a free atom or molecule in VASP, in several spin states (r²SCAN, HSE06) (1 atoms): 798 s on 16 vCPUs (Intel Xeon)."]}